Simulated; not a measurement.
{"material": "amorphous Ni₅₁Cu₃₀P₁₉", "family": "amorphous metals", "design": {"base": "Ni", "second": "P", "second_percent": 19, "third": "Cu", "third_percent": 30, "fourth": null, "fourth_percent": 0}, "nominal_atomic_percent": {"Cu": 30.0, "Ni": 51.0, "P": 19.0}, "method": "One cell of this glass, which learned potentials quenched from the melt and DFT then relaxed. One cell's values scatter about the glass's. So fast a quench leaves more disorder than a real glass has, and the composition may really crystallise or unmix. VASP then calculated the cells in r²SCAN at one k-point, without spin. A cell counts as relaxed if no force is over 0.15 eV/Å. For the moduli, our DFT code relaxed the atoms of this cell further, to a tolerance of 0.01 eV/Å, in r²SCAN at one k-point, at VASP's volume and with spin treated as in VASP. No atom moved by more than 0.03 Å. Our DFT code then relaxed the atoms again under each of six strains, at ±1%. A cell gives no moduli if an atom then moves by over 0.15 Å. One k-point is coarse for a metal, so a finer mesh could move the moduli either way. The moduli are Voigt's averages, an upper bound. Neighbours are counted within the mean of their solid-angle shells (but within 0.4 Å of the sum of their covalent radii for a pair of B or P with B, Si, P or Ge), and their means are over the atoms. The mean bond length averages each kind of bond's median. The formation energy is from the elements' crystals and molecules, whose runs had their own cutoff and k-meshes, with no correction.", "check_against_measurements": {"summary": "Against measurements on amorphous metals, this method's mean error, and its root-mean-square error in a change, were: density 3% high and 9% (31 cases); Young's modulus 9% low and 17% (58 cases, and 2 with no value). Over amorphous materials of all sorts, they were 1% high and 2% for 50 bond lengths, and 1% high and 13% for 53 coordination numbers. No formation energy or thermal conductivity was compared. Magnetisations were compared almost only for alloys rich in Fe, Co and Ni. The spins start parallel, so a dilute alloy can keep a moment here and really be no ferromagnet, as Co₄₅Y₅₅ did, with 0.12 T. Moduli for which DFT relaxed the atoms under strain, as here, weren't compared with measurements. In those that were, a learned potential proposed how the atoms shift, which relaxes them less fully, and so gives stiffer values. So this record's method is probably further below measured moduli, on average, than that comparison shows.", "properties": {"density": {"bar": "missed, with an error in a change of 9%, against a bar of 5.5% and 80% for predicting no change", "least_change_taken_as_resolved": "10%"}, "Young's modulus": {"bar": "unchecked", "least_change_taken_as_resolved": "22%"}}}, "atoms_in_the_cell": {"Cu": 29, "Ni": 50, "P": 19}, "density_g_per_cm3": 8.135, "youngs_modulus_gpa": 99.22, "mean_coordination": 11.755, "mean_bond_length_angstrom": 2.476, "formation_energy_ev_per_atom": -0.214, "bulk_modulus_gpa": 173.291, "shear_modulus_gpa": 35.321, "failures": [], "structure_from_the_learned_potential": {"cubic_cell_side_angstrom": 10.318, "positions_angstrom": {"Cu": [[4.653, 8.004, 5.706], [0.128, 6.38, 9.859], [1.92, 4.037, 7.418], [1.313, 6.422, 7.707], [7.248, 9.491, 9.599], [4.905, 5.422, 9.527], [5.661, 3.988, 7.616], [1.45, 0.217, 0.616], [3.122, 8.104, 7.57], [7.628, 4.195, 6.073], [3.098, 4.275, 2.964], [3.733, 3.058, 8.604], [3.5, 1.474, 0.076], [3.706, 6.245, 1.455], [7.018, 5.231, 0.525], [10.128, 6.486, 5.939], [3.697, 5.701, 7.216], [4.739, 2.242, 2.033], [1.632, 0.399, 3.672], [10.302, 9.34, 2.213], [6.543, 6.561, 2.576], [3.463, 3.86, 0.58], [6.561, 8.478, 4.215], [9.989, 1.388, 2.853], [2.502, 5.699, 9.622], [1.474, 8.38, 9.447], [2.127, 2.212, 2.047], [2.304, 7.161, 5.549], [5.386, 4.495, 2.041]], "Ni": [[7.92, 1.765, 9.513], [8.74, 8.504, 5.758], [9.197, 7.416, 8.059], [4.033, 1.43, 4.293], [6.075, 7.43, 0.241], [6.135, 2.875, 4.154], [9.478, 1.859, 7.545], [1.354, 1.919, 8.892], [8.358, 0.524, 1.235], [5.434, 1.085, 8.743], [4.995, 9.763, 0.303], [0.693, 2.57, 5.822], [5.545, 7.289, 8.058], [4.142, 3.939, 5.378], [5.799, 3.191, 10.07], [7.556, 2.988, 1.506], [0.794, 8.69, 7.002], [0.484, 8.381, 4.387], [0.017, 0.199, 5.517], [2.937, 1.919, 6.54], [0.043, 2.501, 0.674], [6.103, 0.193, 2.515], [6.392, 0.575, 4.973], [9.044, 4.347, 9.953], [8.219, 4.197, 3.626], [7.854, 6.388, 4.752], [8.717, 2.121, 5.001], [7.038, 1.868, 7.062], [4.901, 8.304, 2.284], [7.403, 5.658, 8.431], [5.807, 5.905, 6.062], [8.511, 10.013, 3.816], [7.66, 8.56, 1.79], [4.23, 6.239, 3.992], [2.552, 9.655, 5.581], [2.961, 0.027, 8.523], [2.717, 8.387, 3.385], [9.796, 4.471, 7.558], [10.209, 5.934, 3.554], [4.599, 0.048, 6.579], [9.002, 6.441, 1.528], [1.716, 4.868, 5.102], [0.464, 3.51, 3.421], [3.834, 7.751, 9.813], [9.581, 8.848, 10.288], [9.177, 9.829, 8.011], [3.514, 0.115, 2.193], [1.145, 4.783, 1.261], [1.25, 7.315, 1.575], [6.748, 9.279, 7.065]], "P": [[2.872, 8.692, 1.131], [4.95, 9.291, 8.481], [8.272, 0.3, 6.161], [7.644, 1.615, 3.183], [7.905, 3.503, 8.271], [9.776, 4.303, 5.278], [7.387, 7.177, 6.808], [2.036, 6.315, 3.381], [2.338, 2.751, 4.477], [0.877, 4.019, 9.45], [6.262, 1.196, 0.519], [8.131, 7.201, 10.005], [5.121, 2.142, 6.181], [1.343, 0.55, 7.15], [6.066, 5.01, 4.18], [9.393, 4.241, 1.82], [8.904, 7.8, 3.437], [4.499, 9.621, 4.096], [9.82, 0.7, 9.76]]}}, "structure_relaxed_by_dft": {"cubic_cell_side_angstrom": 10.308, "positions_angstrom": {"Cu": [[4.662, 7.991, 5.728], [0.179, 6.373, 9.884], [1.93, 4.108, 7.409], [1.327, 6.483, 7.724], [7.19, 9.475, 9.611], [4.943, 5.413, 9.508], [5.68, 3.902, 7.661], [1.398, 0.184, 0.657], [3.093, 8.153, 7.547], [7.583, 4.143, 6.062], [3.131, 4.248, 3.018], [3.668, 3.129, 8.659], [3.44, 1.46, 0.07], [3.76, 6.254, 1.476], [7.032, 5.205, 0.528], [10.175, 6.498, 5.915], [3.735, 5.74, 7.284], [4.7, 2.223, 2.049], [1.591, 0.189, 3.483], [10.16, 9.295, 2.185], [6.558, 6.523, 2.627], [3.45, 3.87, 0.633], [6.58, 8.459, 4.242], [9.984, 1.368, 2.873], [2.521, 5.665, 9.616], [1.484, 8.403, 9.452], [2.093, 2.191, 2.072], [2.319, 7.178, 5.543], [5.419, 4.465, 2.078]], "Ni": [[7.882, 1.737, 9.464], [8.777, 8.484, 5.701], [9.239, 7.36, 8.038], [3.955, 1.442, 4.285], [6.063, 7.385, 0.29], [6.048, 2.862, 4.134], [9.514, 1.765, 7.57], [1.353, 1.899, 8.912], [8.366, 0.56, 1.223], [5.338, 1.162, 8.684], [4.948, 9.748, 0.281], [0.661, 2.638, 5.887], [5.624, 7.345, 8.096], [4.139, 3.956, 5.454], [5.709, 3.169, 10.143], [7.615, 2.975, 1.406], [0.779, 8.748, 6.98], [0.531, 8.316, 4.31], [0.05, 0.232, 5.364], [2.951, 1.96, 6.575], [10.3, 2.497, 0.687], [6.111, 0.227, 2.503], [6.389, 0.595, 4.953], [9.053, 4.385, 9.918], [8.145, 4.124, 3.6], [7.908, 6.316, 4.783], [8.694, 2.136, 5.01], [7.069, 1.81, 7.069], [4.989, 8.32, 2.298], [7.419, 5.609, 8.368], [5.831, 5.907, 6.137], [8.442, 10.042, 3.782], [7.628, 8.567, 1.804], [4.236, 6.239, 4.04], [2.531, 9.72, 5.52], [2.93, 0.056, 8.45], [2.82, 8.324, 3.364], [9.829, 4.501, 7.545], [10.165, 5.892, 3.516], [4.586, 0.049, 6.518], [8.994, 6.474, 1.503], [1.692, 4.888, 5.087], [0.446, 3.484, 3.453], [3.858, 7.724, 9.761], [9.549, 8.815, 10.242], [9.058, 9.762, 8.004], [3.542, 0.096, 2.195], [1.168, 4.74, 1.317], [1.221, 7.337, 1.605], [6.735, 9.303, 6.993]], "P": [[2.913, 8.659, 1.117], [4.921, 9.327, 8.435], [8.316, 0.276, 6.106], [7.633, 1.7, 3.168], [7.978, 3.473, 8.233], [9.718, 4.339, 5.244], [7.426, 7.198, 6.797], [2.024, 6.285, 3.359], [2.309, 2.79, 4.553], [0.898, 3.975, 9.488], [6.243, 1.174, 0.48], [8.107, 7.181, 9.946], [5.139, 2.131, 6.185], [1.293, 0.615, 7.094], [6.04, 4.999, 4.25], [9.378, 4.276, 1.819], [8.878, 7.788, 3.44], [4.53, 9.63, 4.119], [9.802, 0.674, 9.73]]}}, "run_times": ["tight r²SCAN relaxation in our DFT code, 6 runs (98 to 102 atoms): 19 to 73 s each on 16 vCPUs (AMD EPYC, Intel Xeon).", "r²SCAN relaxations in our DFT code at a strain of each sign, 31 runs (98 to 102 atoms): 39 to 137 s each on 16 vCPUs (AMD EPYC, Intel Xeon)."]}